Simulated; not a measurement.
{"formula": "FeRh4IrPt2", "space_group": "P2/m", "property": "altermagnetism and spin splitting", "method": {"name": "r²SCAN", "program": "dft", "known_error": "Its classing of a given order agreed with a second analysis for all 137 antiferromagnets in our tests, so it is as sure as the calculated order and structure."}, "notes": ["The values leave out spin–orbit coupling.", "The remaining notes are on the crystal's structure and ground state.", "r²SCAN puts the magnetic metals Cr, Fe and Co too low in energy beside many of their compounds, so one that has been made can seem unstable, most of all where that element is among its competing phases.", "r²SCAN can give a metal moments that are too large, or that the real one lacks, and can choose the wrong order."], "structure": {"cell": {"a": 4.662, "b": 2.72, "c": 9.016, "beta": 100.38}, "sites": [["Fe", "1a", 0, 0, 0], ["Rh", "2m", 0.2562, 0, 0.7596], ["Rh", "2n", 0.2401, 0.5, 0.2381], ["Ir", "1e", 0.5, 0.5, 0], ["Pt", "1f", 0, 0.5, 0.5], ["Pt", "1g", 0.5, 0, 0.5]], "relaxed_in": "r²SCAN", "starting_structure": "a calculated one from the Alexandria database"}, "values": {"is_altermagnet": false, "largest_spin_moment_within_a_sphere_μB": 3.32}, "ground_state": {"method": "r²SCAN", "program": "dft", "energy_above_hull_meV_per_atom": 63, "magnetic_order": "antiferromagnetic"}, "notes_on_the_results": {"notes": ["In the calculated order, spins are parallel out to 2.72 Å, and opposed in all of the Fe–Fe pairs at 4.66 Å and in all at 5.40 Å. The real crystal's pattern can be another.", "It isn't an altermagnet, since a translation takes one spin's atoms to the other's, which makes the two spins' bands the same at every k-point. None of the orders that were searched is one."]}}